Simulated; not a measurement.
{"formula": "Ti3InH", "space_group": "Pm-3m", "property": "magnetic ground state among collinear orders", "method": {"name": "r²SCAN", "program": "dft", "known_error": "On metals with no moment on V to Ni or in an f shell in our tests, it told rightly whether a magnet has a net moment or is an antiferromagnet in 4 of 7, gave moments to 7 of 18 that have no magnetic order, and made weak magnets' moments several times too large. Its competing phases and elements may have used any of our builds. Put on one zero, their energies agreed within 0.13 meV per atom in nine of ten, but about one magnetic run in fifty ended in another state."}, "notes": ["The moments are spins alone, and a site's is that within a sphere whose radius is about 0.4 of its atom's shortest bond."], "caution": "Some of these results are doubtful; see the notes after them.", "structure": {"cell": {"a": 4.176}, "sites": [["Ti", "3c", 0, 0.5, 0.5], ["In", "1a", 0, 0, 0], ["H", "1b", 0.5, 0.5, 0.5]], "relaxed_in": "r²SCAN", "starting_structure": "a calculated one, made by putting other elements into a structure from the Materials Project or the Crystallography Open Database and relaxing it with the learned potential PET-OMat"}, "values": {"magnetic_order": "antiferromagnetic", "kind_of_order_is_decided_in_this_method": true, "net_moment_μB_per_formula_unit": 0.0, "site_moments_μB": {"Ti": [0.45, -0.45, 0.0]}, "list_of_orders": [{"order": "the ground state's order (spins opposed in all of the Ti–Ti pairs at 2.94 Å)", "energy_meV_per_magnetic_atom": -2.0}, {"order": "spins opposed in half of the Ti–Ti pairs at 2.94 Å (0.2 μB on Ti)", "energy_meV_per_magnetic_atom": -0.9}, {"order": "no moments", "energy_meV_per_magnetic_atom": 0}]}, "ground_state": {"method": "r²SCAN", "program": "dft", "energy_above_hull_meV_per_atom": 0}, "notes_on_the_results": {"notes": ["By their coarse meshes of k-points, the list's energies can be several meV off.", "Spins are opposed in all of the Ti–Ti pairs at 2.95 Å and in 1/3 at 4.18 Å. DFT often gives a metal weak moments that the real one lacks, so this one's may not be real.", "This is the lowest state found from six collinear starts. The list's distances and energies, per magnetic atom, are from rougher runs with fewer k-points, on the structure relaxed from parallel spins. With the full k-points, and relaxed only where that promised a gain, this state lies 5.9 meV per magnetic atom below the state whose large Ti spins are parallel. The atoms that count as magnetic here are 2/3 of the Ti.", "In its magnetic order, a distortion strains the crystal by up to 2.4%, which is averaged out in the structure that is given. Before that averaging, 2/3 of Ti has 2 H at 2.11 Å and 1/3 has 2 H at 2.04 Å."]}}